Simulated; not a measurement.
{"subject": "Segregation of Ru to the coherent interface of Cu(111) with two sheets of h-BN", "series": ["Guests at the coherent interface of Cu(111) with two sheets of h-BN, in which the guest changes", "Ru at the interfaces of Cu (fcc), in which the other material or the faces that meet changes"], "method": "Plane-wave PAW r²SCAN+rVV10, at a cutoff of 510 eV, with no spin–orbit coupling, zero-point energy or entropy. The periodic cell has 132 sites and one guest for every 0.66 nm² of the interface, 8.7 Å from its images. Its size is fixed, and its second interface, whose atoms are held, is 15.4 Å away across the Cu. The learned potential PET-MAD proposed forms at the interface from 17 starts. r²SCAN+rVV10 relaxed 4 of those forms, mostly the likeliest to be lowest. The perfect crystal, in a cell of 108 sites, was searched likewise. The starts had the guest both on sites and in holes, and an atom that it replaces goes to the perfect crystal. A guest beside a vacancy wasn't tried, and a large one may lie lower there. Nor was it tried on the sites of the BN or inside that, where it may lie lower. Relaxations ran to 0.015 eV/Å, looser than the program's default, on 6 k-points with a Gaussian smearing of 0.25 eV. Each energy is a single point on 37 k-points, at a smearing of 0.15 eV, with a search for lower electronic states, extrapolated to no smearing. In those the program solves a few k-points and interpolates to the rest, which isn't its default, and the search's trials take a coarser mesh. The other cells' meshes are about as dense. The other methods are such single points on r²SCAN+rVV10's lowest structures, scaled to their own volume of Cu: rev-vdW-DF2 (480 eV, lengths × 1.0138) and RPBE+D4 (480 eV, lengths × 0.998). Neighbours are an element's atoms up to 1.25 times as far as its nearest. A segregation energy is a form's energy less that of the guest's lowest form in the perfect crystal, so a negative one means that the interface binds it. Whether the guest would dissolve or precipitate isn't tested.", "known_errors": "In our tests on 6 cases at interfaces, twice the area moved the lowest segregation energy by 0.04 eV on average (8% of the mean size, and at most 0.11 eV), and the change in the work of separation by 0.07 eV on average (8% of the mean size, and at most 0.18 eV). Harder searches on other potentials found a form over 0.05 eV lower, in the bulk or at the interface, in none of 20 random cases, and on the faces in 4 of 20. None of those tests had a compound wire or SiO2. ", "lab_check": "Too few measurements could be compared to pass or fail our segregation energies at interfaces. Against the only one, a loosely measured enthalpy at Al's interface with Al₂O₃, r²SCAN bound the guest too weakly, by 57% of the measured size.", "clean_interface": {"method": "r²SCAN+rVV10", "surface_cells_of_wire_and_partner": [1, 1], "angle_between_their_shortest_lattice_vectors_deg": 0.0, "wire_strain_percent": 0, "partner_principal_strains_percent": [0.7, 0.7], "wire_thickness_A": 15.4, "partner_thickness_A": 6.4, "wire_atoms_in_a_full_layer": 12, "wire_atoms_added_at_the_interface": 0, "wires_outer_layers": [{"atoms": 12, "spacing_from_the_partners_first_layer_A": 3.12}], "pairs_across_the_interface": {"Cu-B": {"shortest_A": 3.44}, "Cu-N": {"shortest_A": 3.13}}, "work_of_separation_J_m2": 0.53, "work_of_parting_one_layer_within_the_wire_J_m2": 3.28, "found_by": "learned potentials' searches over translations and the number of the wire's atoms, with the lowest forms relaxed in r²SCAN+rVV10. The orientation and termination were chosen, and the interface was kept sharp."}, "in_the_perfect_crystal": [{"form": "in place of Cu", "r²SCAN+rVV10": {"site_without_the_guest": {"neighbours": "12 Cu at a mean 2.52 Å", "Voronoi_volume_A3": 11.3}, "guest_to_neighbours_A": {"Cu": [2.54, 2.54, 2.55, 2.55, 2.55, 2.55, 2.55, 2.55, 2.55, 2.55, 2.55, 2.55]}, "guest_Voronoi_volume_A3": 11.7, "largest_move_of_the_host_A": 0.03, "guest_Bader_charge_e": -0.25, "guest_Hirshfeld_moment_muB": 0.0}, "rev-vdW-DF2": {"guest_Hirshfeld_moment_muB": 0.0}, "RPBE+D4": {"guest_Hirshfeld_moment_muB": 0.0}}], "at_the_interface": [{"form": "in place of Cu, 3.6 Å from the plane (the tightest site)", "such_places_per_nm2": 18.22, "r²SCAN+rVV10": {"site_without_the_guest": {"neighbours": "12 Cu at a mean 2.51 Å", "Voronoi_volume_A3": 11.2}, "guest_to_neighbours_A": {"Cu": [2.51, 2.51, 2.51, 2.55, 2.55, 2.55, 2.55, 2.55, 2.55, 2.57, 2.57, 2.58]}, "guest_Voronoi_volume_A3": 11.6, "largest_move_of_the_host_A": 0.08, "guest_Bader_charge_e": -0.21, "guest_Hirshfeld_moment_muB": 0.0, "segregation_energy_eV": 0.15}, "rev-vdW-DF2": {"guest_Hirshfeld_moment_muB": 0.0}, "RPBE+D4": {"guest_Hirshfeld_moment_muB": 0.0}}, {"form": "in place of Cu, 1.6 Å from the plane (the roomiest site)", "such_places_per_nm2": 18.22, "r²SCAN+rVV10": {"site_without_the_guest": {"neighbours": "9 Cu at a mean 2.51 Å, 1 N at a mean 3.13 Å and 6 B at a mean 3.85 Å", "Voronoi_volume_A3": 13.8}, "guest_to_neighbours_A": {"Cu": [2.54, 2.54, 2.54, 2.54, 2.54, 2.54, 2.59, 2.59, 2.6], "N": [2.67], "B": [3.15, 3.15, 3.15]}, "guest_Voronoi_volume_A3": 13.4, "largest_move_of_the_host_A": 0.29, "guest_Bader_charge_e": -0.2, "guest_Hirshfeld_moment_muB": 0.0, "segregation_energy_eV": 0.24}}, {"form": "on a site of Cu, whose atom it has pushed into a hole, 3.6 Å from the plane", "such_places_per_nm2": 18.22, "r²SCAN+rVV10": {"site_without_the_guest": {"neighbours": "12 Cu at a mean 2.51 Å", "Voronoi_volume_A3": 11.2}, "guest_to_neighbours_A": {"Cu": [2.49, 2.52, 2.52, 2.53, 2.53, 2.55, 2.55, 2.55, 2.55, 2.56, 2.57, 2.57]}, "guest_Voronoi_volume_A3": 11.6, "largest_move_of_the_host_but_for_the_pushed_atom_A": 0.32, "guest_Bader_charge_e": -0.22, "guest_Hirshfeld_moment_muB": 0.0, "segregation_energy_eV": 1.39}}, {"form": "on a site of Cu, whose atom it has pushed into a hole, 1.6 Å from the plane", "such_places_per_nm2": 18.22, "r²SCAN+rVV10": {"site_without_the_guest": {"neighbours": "9 Cu at a mean 2.51 Å, 1 N at a mean 3.13 Å and 6 B at a mean 3.85 Å", "Voronoi_volume_A3": 13.8}, "guest_to_neighbours_A": {"Cu": [2.52, 2.52, 2.52, 2.53, 2.53, 2.53, 2.54, 2.54, 2.6, 2.6]}, "guest_Voronoi_volume_A3": 13.8, "largest_move_of_the_host_but_for_the_pushed_atom_A": 0.32, "guest_Bader_charge_e": -0.24, "guest_Hirshfeld_moment_muB": 0.49, "segregation_energy_eV": 1.54}}], "lowest_form": {"segregation_energy_eV": {"r²SCAN+rVV10": 0.15, "rev-vdW-DF2": 0.13, "RPBE+D4": 0.12}, "agreement": "The methods agree on the sign. In r²SCAN+rVV10, rev-vdW-DF2 and RPBE+D4 the guest prefers the bulk. They span 0.03 eV, or 20% of the largest."}, "cohesion": {"method": "The cell is parted between its two materials by 13 Å of vacuum, with a dipole correction, and relaxed. The change in the work of separation is the guest's energy on the faces less that in its lowest form at the interface (Rice and Wang's measure), so a positive one strengthens it and a negative one embrittles it. This is ideal brittle parting, with no plasticity, and it matters only as far as the guest gathers there. r²SCAN+rVV10 relaxed 5 of the potential's forms on the faces. The two materials stay joined at the cell's second interface.", "lab_check": "This sort missed its lab check, of the sign of a guest's effect on adhesion. With the guest in the lowest form that counted on either face, r²SCAN (in some cases r²SCAN+rVV10) had the right sign in 12 of 13 cases where it lowers a measured adhesion, and in 6 of 11 where it raises one (3 of 11 before we found values on oxides' faces unsound, and stopped counting them). With the guest kept on the wire's face those were 9 of 13 and 9 of 11. Most of the measurements are loose, and a bare face can be far more reactive than a real one.", "with_the_guest_on_the_face_of_the_wire": {"form": "in place of Cu, 2.0 Å beneath the outermost plane of the face of Cu", "r²SCAN+rVV10": {"site_without_the_guest": {"neighbours": "12 Cu at a mean 2.51 Å", "Voronoi_volume_A3": 11.2}, "guest_to_neighbours_A": {"Cu": [2.51, 2.51, 2.52, 2.55, 2.55, 2.55, 2.55, 2.55, 2.55, 2.57, 2.57, 2.57]}, "guest_Voronoi_volume_A3": 11.6, "largest_move_of_the_host_A": 0.07, "guest_Bader_charge_e": -0.22, "guest_Hirshfeld_moment_muB": 0.0, "change_in_work_function_eV": 0.01, "segregation_energy_eV": 0.16}, "rev-vdW-DF2": {"guest_Hirshfeld_moment_muB": 0.0}, "RPBE+D4": {"guest_Hirshfeld_moment_muB": 0.0}, "change_in_work_of_separation_eV_per_guest": {"r²SCAN+rVV10": 0.01, "rev-vdW-DF2": 0.02, "RPBE+D4": 0.04}, "at_this_coverage": {"r²SCAN+rVV10": {"J_m2": 0.0, "percent_of_the_clean_work": 0.5}}, "agreement": "In r²SCAN+rVV10, rev-vdW-DF2 and RPBE+D4 the value is within 0.05 eV of zero."}, "with_the_guest_on_the_face_of_the_other_material": {"form": "added, 1.8 Å beyond the outermost plane of the face of BN", "r²SCAN+rVV10": {"guest_to_neighbours_A": {"B": [2.29, 2.29, 2.29], "N": [2.35, 2.35, 2.35]}, "largest_move_of_the_host_A": 0.08, "guest_Bader_charge_e": 0.23, "guest_Hirshfeld_moment_muB": 1.86, "change_in_work_function_eV": -0.62, "segregation_energy_eV": 4.68}, "rev-vdW-DF2": {"guest_Hirshfeld_moment_muB": 1.82}, "RPBE+D4": {"guest_Hirshfeld_moment_muB": 1.81}, "change_in_work_of_separation_eV_per_guest": {"r²SCAN+rVV10": 4.53, "rev-vdW-DF2": 4.7, "RPBE+D4": 4.22}, "at_this_coverage": {"r²SCAN+rVV10": {"J_m2": 1.1, "percent_of_the_clean_work": 207.9}}, "agreement": "The methods agree on the sign. In r²SCAN+rVV10, rev-vdW-DF2 and RPBE+D4 it raises the work of this parting, which isn't the easiest. They span 0.48 eV, or 10% of the largest."}}, "structure": {"about": "The lowest form at the interface, relaxed in r²SCAN+rVV10, in Å, from the guest outwards. The interface is normal to z.", "cell": [[7.552, 4.36, 0.0], [-7.552, 4.36, 0.0], [-1.259, 0.727, 21.776]], "atoms": "Ru 0.00 0.00 0.00; Cu 0.00 1.48 2.02; Cu -1.28 -0.74 2.02; Cu 1.29 -0.74 2.03; Cu 1.27 2.20 -0.06; Cu -1.27 -2.20 -0.06; Cu 2.55 0.00 -0.06; Cu 1.28 -2.20 -0.06; Cu -2.55 0.00 -0.06; Cu -1.27 2.21 -0.06; Cu 0.00 -1.46 -2.12; Cu 1.27 0.73 -2.12; Cu -1.26 0.73 -2.12; Cu 2.52 1.45 1.97; Cu 0.00 -2.91 1.97; Cu -2.52 1.45 1.97; Cu 0.00 2.91 -2.11; Cu -2.52 -1.45 -2.11; Cu 2.52 -1.45 -2.11; Cu -3.79 -0.74 1.97; Cu -1.26 3.65 1.97; Cu 3.79 -0.74 1.97; Cu 3.78 -2.18 -0.06; Cu -3.78 -2.18 -0.06; Cu -3.78 0.73 -2.12; Cu 3.78 0.73 -2.12; Cu 1.26 -3.64 -2.12; Cu 1.26 -0.73 -4.17; Cu -1.26 -0.73 -4.17; Cu 0.00 1.45 -4.17; Cu 5.03 0.00 -0.07; Cu -5.03 0.00 -0.07; B 0.01 0.00 5.06; Cu 2.52 1.45 -4.17; Cu 0.00 -2.91 -4.17; Cu -2.52 1.45 -4.17; N -1.25 -0.73 5.07; N 0.01 1.45 5.07; N 1.26 -0.73 5.07; Cu -5.02 1.45 1.97; Cu 5.02 1.45 1.97; Cu -5.03 -1.45 -2.12; Cu 5.03 -1.45 -2.12; B -2.51 0.00 5.08; B -1.25 2.18 5.08; Cu -3.77 -0.73 -4.17; Cu 1.26 3.63 -4.17; Cu -2.51 -2.91 -4.17; B -1.25 -2.18 5.08; B 1.27 2.18 5.08; Cu 2.52 -2.91 -4.17; Cu 3.77 -0.73 -4.17; B 1.26 -2.18 5.08; B 2.52 0.00 5.08; N -2.51 1.45 5.09; N 0.01 -2.91 5.09; N 2.52 1.45 5.09; Cu 0.00 0.00 -6.23; N -3.77 -0.73 5.10; N -1.25 3.63 5.10; N -2.51 -2.91 5.10; N 3.78 -0.73 5.10; Cu -6.29 -0.71 1.97; Cu 6.30 0.72 -2.12; B -3.77 2.18 5.09; B -3.77 -2.18 5.09; B 0.01 4.36 5.09; Cu -1.26 2.18 -6.23; Cu -2.52 0.00 -6.23; Cu 2.52 0.00 -6.23; Cu 1.26 -2.18 -6.23; Cu 1.26 2.18 -6.23; Cu -1.26 -2.18 -6.23; B -5.03 0.00 5.10; B 5.04 0.00 5.10; N -5.03 1.45 5.10; Cu 7.55 0.00 -0.06; Cu 6.29 -0.73 -4.17; Cu -3.77 -2.18 -6.23; Cu 3.78 -2.18 -6.23; Cu -5.03 0.00 -6.22; Cu 5.04 0.00 -6.22; N -6.29 -0.73 5.10; N 0.01 0.00 8.34; Cu -1.25 0.72 -8.28; Cu 0.01 -1.46 -8.28; Cu 1.26 0.72 -8.28; B 0.01 1.45 8.35; B -1.25 -0.73 8.35; B 1.27 -0.73 8.35; N -2.51 0.00 8.34; N -1.25 2.18 8.34; N -1.25 -2.18 8.34; N 1.27 2.18 8.34; N 1.26 -2.18 8.34; N 2.52 0.00 8.34; Cu -2.51 -1.46 -8.28; Cu 0.01 2.90 -8.28; Cu 2.52 -1.46 -8.28; B -2.51 1.45 8.35; B 0.01 -2.91 8.35; B 2.52 1.45 8.35; Cu -3.77 0.72 -8.28; Cu 3.78 0.72 -8.28; Cu 1.27 -3.64 -8.28; B -1.25 3.63 8.35; B -3.77 -0.73 8.35; B 1.27 3.63 8.35; B 3.78 -0.73 8.35; N -3.77 2.18 8.34; N 3.78 2.18 8.34; N -5.03 0.00 8.34; N 5.04 0.00 8.34; Cu 7.55 0.00 -6.23; Cu -5.03 -1.46 -8.28; Cu 5.04 -1.46 -8.28; B -5.03 1.45 8.35; B 5.04 1.45 8.35; Cu 0.01 1.45 -10.31; Cu -1.25 -0.73 -10.31; Cu 1.26 -0.73 -10.31; Cu 6.30 0.72 -8.28; Cu -2.51 1.45 -10.31; Cu 0.01 -2.91 -10.31; Cu 2.52 1.45 -10.31; Cu -3.77 -0.73 -10.31; Cu 2.52 -2.91 -10.31; Cu 3.78 -0.73 -10.31; N -7.55 0.00 8.34; Cu 5.04 1.45 -10.31; Cu -6.29 -0.73 -10.31; Cu 6.30 -0.73 -10.31"}, "run_times": ["r²SCAN+rVV10 stresses of the perfect crystal, for its lattice, in the DFT code (1 atoms): 5 s on 16 vCPUs (AMD EPYC).", "relaxations with the learned potential PET-MAD, which propose the guest's sites, 3 runs (108 to 132 atoms): 128 to 284 s each on 16 vCPUs (AMD EPYC, Intel Xeon).", "r²SCAN+rVV10 relaxation, 8 runs (108 to 132 atoms): 99 to 2,302 s each on 8 vCPUs (AMD EPYC, Intel Xeon).", "r²SCAN+rVV10 single point, with a search for lower electronic states, in the DFT code, 3 runs (108 to 132 atoms): 608 to 1,233 s each on 16 vCPUs (Intel Xeon).", "rev-vdW-DF2 stresses of the perfect crystal, for its lattice, in the DFT code (1 atoms): 6 s on 16 vCPUs (AMD EPYC).", "rev-vdW-DF2 single point, with a search for lower electronic states, in the DFT code, 6 runs (108 to 133 atoms): 23 to 48 s each on one H100.", "rev-vdW-DF2 single point, with a search for lower electronic states, in the DFT code (108 atoms): 297 s on 16 vCPUs (AMD EPYC).", "RPBE+D4 stresses of the perfect crystal, for its lattice, in the DFT code (1 atoms): 6 s on 16 vCPUs (AMD EPYC).", "RPBE+D4 single point, with a search for lower electronic states, in the DFT code, 6 runs (108 to 133 atoms): 21 to 51 s each on one H100.", "RPBE+D4 single point, with a search for lower electronic states, in the DFT code (108 atoms): 388 s on 16 vCPUs (Intel Xeon).", "r²SCAN+rVV10 relaxation, 4 runs (132 to 133 atoms): 388 to 1,717 s each on 16 vCPUs (AMD EPYC, Intel Xeon).", "r²SCAN+rVV10 single point, with a search for lower electronic states, in the DFT code, 7 runs (132 to 133 atoms): 45 to 103 s each on one H100.", "r²SCAN+rVV10 relaxation, 5 runs (132 to 133 atoms): 21 to 62 s each on one H100."]}